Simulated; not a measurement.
{"formula": "CdZn3O4", "space_group": "Pmn2_1", "property": "orbital make-up of the electronic states", "method": {"name": "r²SCAN, with Löwdin's projections of the states", "program": "our DFT code", "known_error": "In our tests on 61 crystals, our DFT code and VASP agreed within 0.05 eV on a centre and 1 point on a share nine times in ten, but another choice of orbitals often changes a share by 10 to 60% of itself, and typically moves a centre by 0.1 eV, or by 0.3 for an early metal's d and 0.7 for a metal's p."}, "notes": ["Our DFT code projects the states on free atoms' orbitals, made orthogonal by Löwdin's method, and our own script averages over energy, so counts and shares are approximate.", "A shell's centre is the mean energy of the middle 80% of its filled states, over all its element's atoms, and its marks are the means around their 10% and 90% points. Its count includes its share of the bonds, so a formally empty shell has one too.", "What a shell has below the lowest energy that is counted, as in the 2s bands of N, O and F, is left out, so its count can be short.", "In our tests against measurement (in arXiv:1505.05245 and arXiv:2007.11150), r²SCAN put the d states of Zn and Cd 1.6 to 3.2 eV too high.", "Energies are from the valence-band top, and states are counted down to −12 eV, or −17 for Cd 4d and Zn 3d. A shell may have gaps between its marks, so its centre is a mean and needn't be a level. Weight in a distant band can pull a mark far out, and the centre too.", "The shares of the highest filled and the lowest empty state are means over any states that are degenerate with them. Those within 0.3 eV can differ, since a flatter band nearby can outweigh that state.", "The remaining notes are on the crystal's structure and ground state.", "The gap of an oxide of Zn, Cd, In or tetravalent Sn in r²SCAN is often half the real one."], "caution": "Some of these results are doubtful; see the notes after them.", "structure": {"cell": {"a": 6.656, "b": 5.757, "c": 5.339}, "sites": [["Cd", "2a", 0, 0.1636, 0], ["Zn", "2a", 0, 0.8225, 0.4986], ["Zn", "4b", 0.2485, 0.3361, 0.5005], ["O", "2a", 0, 0.1584, 0.5831], ["O", "2a", 0, 0.8025, 0.1291], ["O", "4b", 0.2325, 0.6544, 0.632]], "relaxed_in": "r²SCAN", "starting_structure": "a calculated one from the Alexandria database"}, "values": {"filled_shells": {"Cd 4d": {"electrons_per_atom": 9.9, "centre_eV": -6.96, "lower_mark_eV": -7.2, "upper_mark_eV": -4.9}, "Zn 3d": {"electrons_per_atom": 9.9, "centre_eV": -4.55, "lower_mark_eV": -5.6, "upper_mark_eV": -2.2}, "O 2p": {"electrons_per_atom": 5.4, "centre_eV": -2.84, "lower_mark_eV": -5.8, "upper_mark_eV": -0.7}}, "shares_within_0.3_eV_of_the_valence_band_top_percent": {"O 2p": 76, "Zn 3d": 20, "Cd 4d": 2, "the rest": 1}, "shares_within_0.3_eV_of_the_conduction_band_bottom_percent": {"O 2p": 12, "Zn 3d": 1, "the rest": 86}, "shares_of_the_highest_filled_state_percent": {"O 2p": 76, "Zn 3d": 20, "Cd 4d": 3, "the rest": 1}, "shares_of_the_lowest_empty_state_percent": {"O 2p": 2, "the rest": 98}}, "ground_state": {"method": "r²SCAN", "program": "our DFT code", "energy_above_hull_meV_per_atom": 25, "magnetic_order": "none"}, "notes_on_the_results": {"notes": ["The rest of the states lies in shells that aren't named, such as most elements' outer s, or in no orbital, as between the atoms. At the conduction-band bottom it is so large that the named shells are a poor description. Most metals' empty p shells aren't projected on, so their neighbours' counts and shares take in part of that weight.", "The remaining notes are on the crystal's structure and ground state.", "Learned potentials relaxed some other structures of this formula and put them higher, and DFT didn't calculate them, so one may still be lower."]}, "run_times": {"this_property": ["Our DFT code, r²SCAN single point with density of states (16 atoms, 150 k-points, 990-point k-mesh for the density of states): 40 s on 16 vCPUs (AMD EPYC)."]}}